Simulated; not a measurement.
{"formula": "TiFeRuGa", "space_group": "I-4m2", "property": "orbital make-up of the electronic states", "method": {"name": "r²SCAN, with Löwdin's projections of the states", "program": "our DFT code", "known_error": "In our tests on 61 crystals, our DFT code and VASP agreed within 0.05 eV on a centre and 1 point on a share nine times in ten, but another choice of orbitals often changes a share by 10 to 60% of itself, and typically moves a centre by 0.1 eV, or by 0.3 for an early metal's d and 0.7 for a metal's p."}, "notes": ["Our DFT code projects the states on free atoms' orbitals, made orthogonal by Löwdin's method, and our own script averages over energy, so counts and shares are approximate.", "A shell's centre is the mean energy of the middle 80% of its filled states, over all its element's atoms, and its marks are the means around their 10% and 90% points. Its count includes its share of the bonds, so a formally empty shell has one too.", "Energies are from the Fermi level, and states are counted down to −12 eV, or −17 for Ti 3d, Ga 4s and Ga 4p. A shell may have gaps between its marks, so its centre is a mean and needn't be a level. Weight in a distant band can pull a mark far out, and the centre too.", "Densities of states are of both spins, and are converged to about 5%, except beside narrow peaks and in dips. Those at the Fermi level are averaged over about 0.1 eV, so beside a steep edge they take in its tail.", "The rest of the states lies in shells that aren't named, such as most elements' outer s, or in no orbital, as between the atoms. Most metals' empty p shells aren't projected on, so their neighbours' counts and shares take in part of that weight.", "The remaining notes are on the crystal's structure and ground state.", "r²SCAN puts the magnetic metals Cr, Fe and Co too low in energy beside many of their compounds, so one that has been made can seem unstable, most of all where that element is among its competing phases.", "A non-collinear magnetic order, of which none was calculated, may be lower.", "r²SCAN can give a metal moments that are too large, or that the real one lacks, and can choose the wrong order."], "caution": "The crystal's structure or ground state is in some doubt; see the notes after the results.", "structure": {"cell": {"a": 4.161, "c": 6.188}, "sites": [["Ti", "2a", 0, 0, 0], ["Fe", "2c", 0, 0.5, 0.25], ["Ru", "2d", 0, 0.5, 0.75], ["Ga", "2b", 0, 0, 0.5]], "relaxed_in": "r²SCAN", "starting_structure": "a calculated one from the Open Quantum Materials Database"}, "values": {"filled_shells": {"Ti 3d": {"electrons_per_atom": 2.8, "centre_eV": -2.19, "lower_mark_eV": -4.8, "upper_mark_eV": -0.6}, "Fe 3d": {"electrons_per_atom": 6.8, "centre_eV": -2.09, "lower_mark_eV": -3.8, "upper_mark_eV": -0.5}, "Ru 4d": {"electrons_per_atom": 7.5, "centre_eV": -2.57, "lower_mark_eV": -4.5, "upper_mark_eV": -1.0}, "Ga 4s": {"electrons_per_atom": 1.2, "centre_eV": -7.48, "lower_mark_eV": -8.8, "upper_mark_eV": -2.8}, "Ga 4p": {"electrons_per_atom": 2.5, "centre_eV": -3.48, "lower_mark_eV": -5.4, "upper_mark_eV": -0.9}}, "states_at_the_fermi_level_per_eV_per_atom": 0.27, "mean_states_per_eV_per_atom_in_ranges_from_the_fermi_level": {"−1.5 to 0 eV": 0.9, "−0.3 to 0 eV": 0.31, "0 to 0.3 eV": 0.48, "0 to 1.5 eV": 0.52}, "shares_at_the_fermi_level_percent": {"Fe 3d": 55, "Ru 4d": 17, "Ti 3d": 15, "Ga 4p": 5, "the rest": 8}, "states_at_the_fermi_level_per_eV_per_atom_of_its_element": {"Ti 3d": 0.16, "Fe 3d": 0.59, "Ru 4d": 0.18, "Ga 4s": 0.004, "Ga 4p": 0.049}}, "ground_state": {"method": "r²SCAN", "program": "our DFT code", "energy_above_hull_meV_per_atom": 89, "magnetic_order": "antiferromagnetic"}, "notes_on_the_results": {"notes": ["Within 1.5 eV of the Fermi level the density of states, per eV and atom and averaged over about 0.1 eV, is highest (1.35) at −0.60 eV. Within 1.5 eV of the Fermi level it is lowest (0.24) at −0.10 eV.", "The remaining notes are on the crystal's structure and ground state.", "The crystal's relaxation began in space group F-43m with 4 atoms in the primitive cell, and didn't keep that symmetry.", "Against the structure on which the magnetic orders were first compared, the lowest one's relaxation strains the crystal by up to 3.7%."]}, "run_times": {"this_property": ["Our DFT code, r²SCAN single point with density of states (16 atoms, 7×7×7 k-mesh, 13×13×13 k-mesh for the density of states, spin-polarised): 3.2 min on 16 vCPUs (AMD EPYC)."]}}